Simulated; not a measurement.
{"formula": "HfTa4W", "space_group": "C2/m", "property": "optical response and colour of a metal", "method": {"name": "r²SCAN", "program": "dft", "known_error": "In our tests on 21 metals, its reflectance near 633 nm missed the measured one by 4 percentage points in the median, but by 19 to 28 in copper, TiN and AuAl₂, and in an earlier test by 38 in VN."}, "notes": ["The spectrum is that of independent particles, without local fields or spin–orbit coupling. The free electrons' damping isn't calculated, but taken as 0.1 eV. The transitions between bands are smeared by 0.1 eV, and their lifetimes, which would smooth peaks and dips, are left out.", "A reflectance is a flat surface's at normal incidence, and the colour is that of its mirror reflection in daylight. They and ε are means over polarisations. The film is free-standing and has that mean ε, and the sunlight is AM1.5G. The sphere is far smaller than the wavelength, and a value for a range is a mean over photon energy.", "The lowest plasmon is taken as the first energy at which ε₁ rises through zero with an ε₂ under 2, or under 5 if that zero is sharp. The strongest peak of energy loss can lie far higher. Over 8 eV ε₁ often grazes zero, so the plasmon can be many eV wide, and another zero could have counted. Its energy hasn't been tested against measurement."], "structure": {"cell": {"a": 10.396, "b": 3.27, "c": 6.822, "beta": 109.2}, "sites": [["Hf", "2a", 0, 0, 0], ["Ta", "4i", 0.3291, 0, 0.1793], ["Ta", "4i", 0.3396, 0, 0.6515], ["W", "2c", 0, 0, 0.5]], "relaxed_in": "r²SCAN", "starting_structure": "a calculated one from the Alexandria database"}, "values": {"unscreened_plasma_energy_of_free_electrons_eV": 6.14, "least_unscreened_plasma_energy_over_polarisations_eV": 5.28, "polarisation_of_plasmon_and_onset": "in the direction in which the crystal conducts best", "lowest_plasmon_eV": 21.44, "interband_onset_eV": null, "reflectance_percent": {"450 nm": 44, "550 nm": 47, "633 nm": 56, "650 nm": 58}, "permittivity_at_633_nm": {"ε1": -4.5, "ε2": 14}, "interband_ε2": {"0.5 eV": 75, "0.75 eV": 41, "1 eV": 25, "1.25 eV": 25, "1.5 eV": 19, "2 eV": 13, "3 eV": 16, "5 eV": 16}, "plasmonic_quality_−ε1/ε2_at_633_nm": 0.32, "colour_CIELAB": {"L*": 75, "a*": 5, "b*": 4, "C*": 7}, "sunlight_absorbed_by_an_opaque_piece_percent": 36, "daylight_through_a_10_nm_film_percent": 32, "width_of_hyperbolic_range_eV": 0.0, "absorption_of_a_small_sphere_in_water_um2_per_um3": {"400 to 700 nm": 16, "700 to 1350 nm": 4.6}, "mean_interband_ε2_from_800_to_2500_nm": 33}, "ground_state": {"method": "r²SCAN", "program": "dft", "energy_above_hull_meV_per_atom": 91, "magnetic_order": "none"}, "notes_on_the_results": {"notes": ["The free electrons' plasma energy is 6.14 eV (7.2 along b, 5.8 at 49° from a and 5.3 at 29° from c). The plasmon is given for light polarised in the direction in which the crystal conducts best. That polarisation's ε₁ first rises through zero at 2.29 eV, but with an ε₂ of 12 that is too damped to count as a plasmon. The lowest zero that is sharp, or has little loss, is the plasmon at 21.44 eV.", "Up to 8 eV, the mean ε₂ of the transitions between bands has local peaks of 16 at 3.2 eV and 17 at 5.2 eV. For light polarised in the direction in which the crystal conducts best, the ε₂ of the transitions between bands is already over 1 at 0.3 eV, the lowest energy that is looked at, so no onset is given. A clear window, in which it stays under 1 just above the plasmon, is looked for only where the plasmon lies under 5 eV.", "At 633 nm, depending on the polarisation, the reflectance runs from 53 to 59%, a contrast of 6 points.", "The absorption of a small sphere of it in water has no strong, clear peak between 0.5 and 5 eV. The sphere's plasmon needs ε₁ near −3.5 and a small ε₂.", "From 2.07 eV to 2.38 eV, ε₁ is negative for one polarisation and positive for another, and that is the widest of several such stretches. But to count as hyperbolic it has to be larger in size than ε₂ in both, and no such range is 0.05 eV wide. Within that stretch it comes nearest at 2.25 eV, where ε is −1.9 + 12i nearly perpendicular to the bc plane and 2.4 + 15i at 3° from c."]}, "run_times": {"this_property": ["r²SCAN single point with independent-particle optics (6 atoms, 600 k-points, 112 bands, k·p interpolation between the k-points): 2.6 min on 4 vCPUs (AMD EPYC)."]}}